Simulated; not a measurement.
{"formula": "YbMo2Al4", "space_group": "I4/mmm", "property": "Bader charges", "method": {"name": "r²SCAN, with Bader's analysis of the density", "program": "our DFT code", "known_error": "In our tests on over 100 crystals, our DFT code's and VASP's mean charges of an element differed by 0.01 e in the median, and by about 0.3 e at most, in perchlorates, where our DFT code's match a calculation with all the electrons."}, "notes": ["A Bader charge is not an oxidation state: in a salt it's usually smaller, and in an alloy it also counts how the atoms share the space.", "Our own script averages the atoms' charges, and gives any maximum of the density on a bond between two like atoms of a non-metal or metalloid to those atoms.", "Electrons between the atoms, as in an electride, count as an atom's unless the density has a maximum there.", "The values leave out spin–orbit coupling.", "The remaining notes are on the crystal's structure and ground state.", "r²SCAN binds trivalent Yb too weakly, by about 0.6 eV for each Yb atom beyond its usual error, and divalent YbCl₂ by 0.4, in our tests against measurement. It also puts Yb's filled 4f levels too high, which narrows the gap of a compound of divalent Yb or closes it."], "caution": "The crystal's structure or ground state is in some doubt; see the notes after the results.", "values": {"mean_charges_e": {"Yb": 1.32, "Mo": -0.88, "Al": 0.11}, "mean_basin_volumes_Å3": {"Yb": 15.5, "Mo": 21.7, "Al": 15.2}}, "structure": {"cell": {"a": 6.71, "c": 5.309}, "sites": [["Yb", "2a", 0, 0, 0], ["Mo", "4d", 0, 0.5, 0.25], ["Al", "8h", 0.3051, 0.3051, 0]], "relaxed_in": "r²SCAN", "starting_structure": "a calculated one from the Materials Project"}, "ground_state": {"method": "r²SCAN", "program": "our DFT code", "energy_above_hull_meV_per_atom": 25, "magnetic_order": "antiferromagnetic", "kind_of_order_is_decided_in_this_method": false}, "notes_on_the_results": {"notes": ["The remaining notes are on the crystal's structure and ground state.", "The magnetic order is undecided, since the lowest states are too close to rank with confidence. DFT often gives a metal weak moments that the real one lacks, so this one's may not be real."]}, "run_times": {"this_property": ["Our DFT code, r²SCAN single point with Bader charges (14 atoms, 360 k-points, spin-polarised): 3.1 min on 16 vCPUs (AMD EPYC)."]}}